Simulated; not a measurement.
{"formula": "NbFeSb", "space_group": "F-43m", "property": "lattice thermal conductivity", "of": {"temperature_K": 600}, "method": {"name": "the phonons' Boltzmann equation with three-phonon, four-phonon and isotope scattering, and wave-like tunnelling between branches, on forces from r²SCAN", "program": "The DFT code, phono3py 4.13 and FourPhonon 1.3, with our own scripts for the force constants", "known_error": "In our test of r²SCAN near 300 K on 44 crystals that are bonded in three dimensions, it lay typically 13% above single crystals' measured values and 50% above polycrystals', and one in ten was off by a factor of 2."}, "notes": ["The crystal is taken as perfectly ordered, and any mixing of its elements on one kind of site, as in a solid solution, would usually lower the conductivity, and greatly if their masses differ widely.", "The conductivity is a mean over directions, for the perfect lattice as it is at 0 K, whether or not that survives to this temperature.", "The force constants were fitted to the forces in 78 randomly displaced supercells, with Born charges found by perturbation theory with r²SCAN.", "The strongest bonds set the cubic forces' share, which says little of a loosely held atom.", "The carriers' medians are weighted by the heat that each mode carries, and that of the free path needn't be the product of the other two. These medians follow whichever modes still carry the heat, so more scattering can raise them.", "Branches are counted from the lowest at each wavevector.", "The phonons' mesh has 4,913 wavevectors, and a listed mode's share of the heat is that of all its equivalent wavevectors together. The modes nearest Γ also stand for the longer waves that the mesh misses, so their shares, and those of the lowest frequencies, depend on the mesh.", "Tunnelling between branches is in the conductivity, and is left out of the shares of the heat and of the medians.", "The grains' walls are taken to scatter every phonon.", "Wavevectors q are in the reciprocal axes of the conventional cell.", "The values leave out spin–orbit coupling."], "caution": "The crystal's structure or ground state is in some doubt; see the notes after the results.", "values": {"conductivity_W_per_m_K": 15, "isotopically_pure_conductivity_W_per_m_K": 15, "conductivity_in_100_nm_grains_W_per_m_K": 11, "frequency_below_which_heat_is_carried_in_100_nm_grains_cm-1": {"50%": 123, "90%": 212}, "percent_of_heat_by_the_lowest_three_branches_in_100_nm_grains": 75, "lattice_thermal_diffusivity_mm2_per_s": 6.2, "isochoric_heat_capacity_MJ_per_m3_K": 2.34, "heat_carriers": {"median_free_path_nm": 24, "median_speed_km_per_s": 3.1, "median_lifetime_ps": 6.9, "percent_of_heat_capacity_that_carries_half_the_heat": 4.4}, "frequency_below_which_heat_is_carried_cm-1": {"50%": 109, "90%": 204}, "percent_of_heat_by_frequency_cm-1": {"0 to 25": 5, "25 to 50": 13, "50 to 75": 13, "75 to 100": 13, "100 to 125": 16, "125 to 150": 12, "150 to 175": 8, "175 to 200": 7, "200 to 225": 8, "over 225": 4}, "percent_of_heat_by_branch": {"1": 21, "2": 27, "3": 32, "4": 11, "5": 4, "6": 3, "7 to 9": 3}, "modes_that_carry_the_most_heat": [{"branch": 3, "at": "q = (1/17, 1/17, 1/17)", "equivalent_wavevectors": 8, "frequency_cm-1": 33, "speed_km_per_s": 5.7, "lifetime_ps": 73, "percent_of_heat": 3.8}, {"branch": 3, "at": "q = (3/17, 1/17, 1/17)", "equivalent_wavevectors": 24, "frequency_cm-1": 65, "speed_km_per_s": 5.9, "lifetime_ps": 17, "percent_of_heat": 2.0}, {"branch": 3, "at": "q = (2/17, 0, 0)", "equivalent_wavevectors": 6, "frequency_cm-1": 41, "speed_km_per_s": 6.2, "lifetime_ps": 37, "percent_of_heat": 1.6}, {"branch": 1, "at": "q = (3/17, 1/17, 1/17)", "equivalent_wavevectors": 24, "frequency_cm-1": 33, "speed_km_per_s": 3.1, "lifetime_ps": 41, "percent_of_heat": 1.4}, {"branch": 2, "at": "q = (3/17, 1/17, 1/17)", "equivalent_wavevectors": 24, "frequency_cm-1": 36, "speed_km_per_s": 3.5, "lifetime_ps": 32, "percent_of_heat": 1.3}, {"branch": 3, "at": "q = (2/17, 2/17, 0)", "equivalent_wavevectors": 12, "frequency_cm-1": 54, "speed_km_per_s": 5.6, "lifetime_ps": 23, "percent_of_heat": 1.3}, {"branch": 1, "at": "q = (2/17, 2/17, 0)", "equivalent_wavevectors": 12, "frequency_cm-1": 28, "speed_km_per_s": 3.0, "lifetime_ps": 71, "percent_of_heat": 1.2}, {"branch": 2, "at": "q = (2/17, 0, 0)", "equivalent_wavevectors": 6, "frequency_cm-1": 19, "speed_km_per_s": 2.9, "lifetime_ps": 120, "percent_of_heat": 1.2}], "heat_capacity_weighted_anharmonic_linewidth_percent_of_frequency": 1.0, "cubic_forces_at_classical_thermal_displacements_percent_of_harmonic": 16, "four_phonon_percent_of_heat_carrying_phonons_scattering": 6, "tunnelling_percent_of_conductivity": 1}, "structure": {"cell": {"a": 5.925}, "sites": [["Nb", "4a", 0, 0, 0], ["Fe", "4c", 0.25, 0.25, 0.25], ["Sb", "4b", 0.5, 0.5, 0.5]], "relaxed_in": "r²SCAN", "starting_structure": "a calculated one from the Materials Project"}, "measured": ["The measured thermal conductivity of the lattice is about 17 W/(m K), at room temperature (quoted by Zhu et al., Nature Communications, 2018).", "Defects scatter too, so a real sample's value tends to lie below a perfect crystal's."], "ground_state": {"method": "r²SCAN", "program": "dft", "energy_above_hull_meV_per_atom": 0, "magnetic_order": "none"}, "notes_on_the_results": {"notes": ["The conductivity would be 8% higher without four-phonon scattering, and 3% lower in the relaxation-time approximation.", "Our own correction for the longest sound waves, which phono3py's mesh samples poorly, gives 5% of the conductivity.", "By the fitted force constants, the lowest optical mode at Γ is 210 cm⁻¹, with 58% of its kinetic energy on Nb and 42% on Sb; and the lowest mode of the waves that double the cell, at X, is 104 cm⁻¹, moving the atoms mostly across the wavevector, with 58% of its kinetic energy on Sb and 32% on Nb.", "A separate calculation of its harmonic spectrum, by frozen waves, found no imaginary mode at its own wavevectors.", "The remaining notes are on the crystal's structure and ground state.", "Without spin–orbit coupling, a narrow gap in r²SCAN of a compound of Sb, Te, Hg or Tl can be too wide as well as too narrow."]}, "run_times": {"this_property": ["Drawing of randomly displaced supercells: 1 s on 4 vCPUs (AMD EPYC).", "r²SCAN single point, 82 runs: from 10 s (21 atoms, 18 k-points) to 2.4 min (30 atoms, 48 k-points) on 4 vCPUs, summing to 39 min.", "r²SCAN DFPT permittivity and Born charges with their ground state (3 atoms, 432 k-points, further k-points of its own for the field's response): 9 s on 4 vCPUs (AMD EPYC).", "phono3py and FourPhonon, phonon Boltzmann transport with three-phonon scattering and randomly sampled four-phonon processes, after a fit of force constants to given forces (3 atoms, 4,913 three-phonon q-points): 85 s on 16 vCPUs (AMD EPYC).", "Together these used 3.0 vCPU-hours."]}}